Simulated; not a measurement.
{"formula": "Ba3SnO", "space_group": "Pm-3m", "property": "Mössbauer parameters", "of": {"nucleus": "119Sn"}, "method": {"name": "r²SCAN+rVV10", "program": "dft", "known_error": "In our tests its isomer shifts missed 27 measured ones by 0.12 mm/s on average, and its splittings were typically a quarter off, and too large for tin(II)."}, "notes": ["The parameters are for atoms at rest.", "The isomer shift is against CaSnO₃ or SnO₂, from the density at the nucleus by a straight line that is fitted to measured shifts. How well it ranks similar crystals hasn't been tested.", "The values leave out spin–orbit coupling."], "caution": "The crystal's structure or ground state is in some doubt; see the notes after the results.", "structure": {"cell": {"a": 5.436}, "sites": [["Ba", "3c", 0, 0.5, 0.5], ["Sn", "1a", 0, 0, 0], ["O", "1b", 0.5, 0.5, 0.5]], "relaxed_in": "r²SCAN+rVV10", "starting_structure": "a measured one from the Crystallography Open Database"}, "values": {"sites": {"Sn": {"isomer_shift_mm_per_s": 1.83, "quadrupole_splitting_mm_per_s": 0}}}, "ground_state": {"method": "r²SCAN+rVV10", "program": "dft", "energy_above_hull_meV_per_atom": 0, "magnetic_order": "none"}, "notes_on_the_results": {"notes": ["By Löwdin's projections, Sn's valence shell holds 1.39 s and 3.18 p electrons. These counts move charge from anions to cations, so they compare only between sites with like neighbours, and to about 0.03 electron. In a few test crystals an s electron was worth about +3.6 mm/s of shift, and a p electron −0.4.", "The remaining notes are on the crystal's structure and ground state.", "The ground state's bands, in r²SCAN+rVV10, touch or overlap only slightly, and that functional can close a real gap."]}, "run_times": {"this_property": ["r²SCAN+rVV10 single point with electric field gradients, 2 runs (5 atoms): 13 s (1,372 k-points) and 14 s (2,916 k-points) on 4 vCPUs (AMD EPYC).", "r²SCAN+rVV10 single point (5 atoms, 9×9×9 k-mesh): 5 s on 4 vCPUs (AMD EPYC).", "Together these used 2.1 vCPU-minutes."]}}